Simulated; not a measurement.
{"formula": "Sr3Cu4Au2", "space_group": "C2/m", "property": "orbital make-up of the electronic states", "method": {"name": "r²SCAN, with Löwdin's projections of the states", "program": "our DFT code", "known_error": "In our tests on 61 crystals, our DFT code and VASP agreed within 0.05 eV on a centre and 1 point on a share nine times in ten, but another choice of orbitals often changes a share by 10 to 60% of itself, and typically moves a centre by 0.1 eV, or by 0.3 for an early metal's d and 0.7 for a metal's p."}, "notes": ["Our DFT code projects the states on free atoms' orbitals, made orthogonal by Löwdin's method, and our own script averages over energy, so counts and shares are approximate.", "A shell's centre is the mean energy of the middle 80% of its filled states, over all its element's atoms, and its marks are the means around their 10% and 90% points. Its count includes its share of the bonds, so a formally empty shell has one too.", "Energies are from the Fermi level, and states are counted down to −12 eV. A shell may have gaps between its marks, so its centre is a mean and needn't be a level. Weight in a distant band can pull a mark far out, and the centre too.", "Densities of states are of both spins, and are converged to about 5%, except beside narrow peaks and in dips. Those at the Fermi level are averaged over about 0.1 eV, so beside a steep edge they take in its tail.", "The empty d shell of Sr is projected on for the shares, and not for the counts.", "The d shell of Sr is wide enough to take in part of the neighbours' states, so its weight at the Fermi level can be too high.", "These states are calculated without spin–orbit coupling, which would split Au 5d."], "caution": "Some of these results are doubtful; see the notes after them.", "structure": {"cell": {"a": 11.318, "b": 4.369, "c": 8.685, "beta": 103.59}, "sites": [["Sr", "2a", 0, 0, 0], ["Sr", "4i", 0.3337, 0, 0.3329], ["Cu", "4i", 0.0522, 0, 0.3947], ["Cu", "4i", 0.2736, 0, 0.9511], ["Au", "4i", 0.3873, 0, 0.7242]], "relaxed_in": "r²SCAN", "starting_structure": "a calculated one from the Alexandria database"}, "values": {"filled_shells": {"Cu 3d": {"electrons_per_atom": 9.9, "centre_eV": -2.79, "lower_mark_eV": -3.7, "upper_mark_eV": -2.2}, "Au 5d": {"electrons_per_atom": 9.8, "centre_eV": -4.97, "lower_mark_eV": -5.4, "upper_mark_eV": -3.7}}, "states_at_the_fermi_level_per_eV_per_atom": 0.35, "mean_states_per_eV_per_atom_in_ranges_from_the_fermi_level": {"−1.5 to 0 eV": 0.31, "−0.3 to 0 eV": 0.32, "0 to 0.3 eV": 0.44, "0 to 1.5 eV": 0.58}, "shares_at_the_fermi_level_percent": {"Sr 4d": 37, "Cu 3d": 8, "Au 5d": 3, "the rest": 52}, "states_at_the_fermi_level_per_eV_per_atom_of_its_element": {"Sr 4d": 0.39, "Cu 3d": 0.06, "Au 5d": 0.047}}, "ground_state": {"method": "r²SCAN", "program": "our DFT code", "energy_above_hull_meV_per_atom": 61, "magnetic_order": "none"}, "notes_on_the_results": {"notes": ["Within 1.5 eV of the Fermi level the density of states, per eV and atom and averaged over about 0.1 eV, is highest (0.69) at +1.15 eV. Within 1.5 eV of the Fermi level it is lowest (0.26) at −0.80 eV.", "The rest of the states lies in shells that aren't named, such as most elements' outer s, or in no orbital, as between the atoms. At the Fermi level it is so large that the named shells are a poor description. Most metals' empty p shells aren't projected on, so their neighbours' counts and shares take in part of that weight."]}, "run_times": {"this_property": ["Our DFT code, r²SCAN single point with density of states, 2 runs (9 atoms, 405 k-points, 2,048-point k-mesh for the density of states): 55 to 56 s each on 16 vCPUs (AMD EPYC).", "Of these, the runs added for the analysis of the shells (methods run: r²SCAN) used 15 vCPU-minutes.", "Of these, the runs added for the analysis of the Fermi level (methods run: r²SCAN) used 15 vCPU-minutes.", "A calculation may also rest on runs that weren't added for it."]}}